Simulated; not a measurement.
{"formula": "SrInBr2Cl", "space_group": "P2_1/m", "property": "relaxed structure and formation energy", "method": {"name": "r²SCAN+rVV10", "program": "dft"}, "notes": ["The hull is built from a list of measured and predicted phases of these elements, in the same method. Most of those were relaxed by a learned potential and then loosely by DFT, which in a few left the potential's cell as it was.", "A label such as Br1 counts that element's sites, in the structure's order.", "Our list of phases has no other structure of this formula, so none was compared.", "The gap of a halide in r²SCAN+rVV10 is typically 25 to 35% too narrow, by our tests."], "structure": {"cell": {"a": 7.595, "b": 4.68, "c": 9.299, "beta": 87.72}, "sites": [["Sr", "2e", 0.2524, 0.25, 0.4279], ["In", "2e", 0.7812, 0.25, 0.0688], ["Br", "2e", 0.3615, 0.25, 0.1078], ["Br", "2e", 0.9795, 0.25, 0.6859], ["Cl", "2e", 0.6397, 0.25, 0.4088]], "relaxed_in": "r²SCAN+rVV10", "before_relaxation": {"source": "a calculated one from the Alexandria database", "space_group": "P2_1/m", "cell": {"a": 7.81, "b": 4.775, "c": 9.639, "beta": 90.34}, "sites": [["Sr", "2e", 0.2484, 0.25, 0.4264], ["In", "2e", 0.7488, 0.25, 0.0945], ["Br", "2e", 0.3441, 0.25, 0.1116], ["Br", "2e", 0.9908, 0.25, 0.6767], ["Cl", "2e", 0.631, 0.25, 0.419]]}}, "values": {"formation_energy_eV_per_atom": -1.858, "energy_above_hull_meV_per_atom": 66, "cohesive_energy_eV_per_atom": 3.63, "band_gap_eV": 3.09, "gap_is_direct": false, "least_direct_gap_eV": 3.19, "density_g_per_cm3": 4.0, "volume_Å3_per_atom": 33.02, "magnetic_order": "none", "dimensions_of_bonding": 3, "is_polar": false, "nearest_neighbours_Å": {"Sr–Cl": 2.92, "Sr–Br": 3.06, "In–Br": 3.08}, "neighbours": {"Sr": "3 Cl (2 at 2.92 and 1 at 2.94 Å) and 4 Br (1 at 3.06, 1 at 3.11 and 2 at 3.14 Å)", "In": "3 Br (2 at 3.08 and 1 at 3.19 Å) and 1 Cl at 3.30 Å [InBr₃Cl, all to one side, with angles of 67, 72, 99 and 114°; 3 more Br at 3.78 to 3.81 Å]", "Br1": "1 Sr at 3.06 Å and 3 In (2 at 3.08 and 1 at 3.19 Å)", "Br2": "3 Sr (1 at 3.11 and 2 at 3.14 Å)", "Cl": "3 Sr (2 at 2.92 and 1 at 2.94 Å) and 1 In at 3.30 Å"}, "lowest_mixture_of_other_formulas": [{"formula": "SrBrCl", "space_group": "Pnma", "share_of_atoms": 0.6, "formation_energy_eV_per_atom": -2.713, "structure_is_from": "our own calculations"}, {"formula": "InBr", "space_group": "Cmcm", "share_of_atoms": 0.4, "formation_energy_eV_per_atom": -0.741, "structure_is_from": "the Materials Project"}], "energy_above_that_mixture_meV_per_atom": 66}, "notes_on_the_results": {"notes": ["DFT reaches this structure both by itself and after a learned potential has taken the relaxation's first steps. No distortion of lower symmetry was looked for, except any that an order of spins or orbitals brings, so the crystal may be unstable against one.", "Through its 4 Br and 3 Cl, Sr shares edges with 6 Sr and 1 In, and corners with 4 In. Through its 3 Br and 1 Cl, In shares edges with 1 Sr and 2 In, and corners with 4 Sr and 2 In (In–Br–In 99°).", "The formation energy is relative to fcc Sr (ferromagnetic in r²SCAN+rVV10, unlike the real metal; the moments lower that metal by about 8 meV per Sr atom), fcc In, solid Br₂ and Cl₂ molecules.", "No moments survive from a start with parallel spins.", "The band gap is indirect, from a point near k = (0.17, 0.02, 0.13) to the zone-boundary point k = (0.5, 0, 0). At their nearest, the two edges' k-points lie 0.29 Å⁻¹ apart. The least direct gap lies at the zone-boundary point k = (0.5, 0, 0). Here k is in the reciprocal axes of the conventional cell."], "on_the_method": {"known_error": "On compounds with a large volume per atom in our tests, it missed measured formation enthalpies by 0.06 eV per atom and volumes by 1.7% on average. Its competing phases and elements may have used any of our builds. Put on one zero, their energies agreed within 0.13 meV per atom in nine of ten, but about one magnetic run in fifty ended in another state."}}, "run_times": {"relaxation_and_ground_state": ["The learned potential PET-MAD, first guess at the structure, which DFT may not use (10 atoms): 15 s on 4 vCPUs (AMD EPYC).", "r²SCAN+rVV10 single point, 2 runs (10 atoms, 32 k-points, spin-polarised): 8 to 29 s each on 4 vCPUs.", "r²SCAN+rVV10 relaxation, 2 runs (10 atoms): 11 s (120 k-points, 2 steps) and 20 s (32 k-points, 9 steps) on 16 vCPUs (Intel Xeon).", "r²SCAN+rVV10 relaxation, 2 runs (10 atoms): 13 s (24 k-points, 3 steps) and 28 s (16 k-points, 7 steps) on 4 vCPUs (Intel Xeon).", "r²SCAN+rVV10 single point with band energies (10 atoms, 32 k-points, bands at 85 k-points): 13 s on 16 vCPUs (Intel Xeon).", "r²SCAN+rVV10 single point with band energies, 2 runs (10 atoms, 32 k-points): 11 s (bands at 20 k-points) and 11 s (bands at 15 k-points) on 4 vCPUs (Intel Xeon).", "Together these used 19 vCPU-minutes."]}}